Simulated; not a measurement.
{"formula": "Ba2MgFe2B2P4O18", "space_group": "P1", "property": "effective masses", "method": {"name": "r²SCAN+U without spin–orbit coupling or phonons, as the bare bands' conductivity masses, averaged over each edge's carriers at 300 K", "program": "The DFT code and BoltzTraP2 26.3.1"}, "notes": ["A carrier's mass is the harmonic mean over directions.", "The distance to the next band is the least at one k-point, among the states within 0.1 eV of the edge.", "A density-of-states mass is that of one band with both spins which would hold as many carriers.", "The moments are held in their order, which a real crystal may have lost at 300 K. Another order, even of nearly the same energy, can halve or double a heavy mass.", "Values are capped at 50 mₑ. A heavier mass is only rough, and the interpolation's noise can make it far too light.", "These masses can depend strongly on the U, and with the same U two codes differed by a quarter in one of our tests. Real carriers in such a crystal may hop as small polarons, which are left out.", "Coordinates of k are in the reciprocal axes of the conventional cell.", "The remaining notes are on the crystal's structure and ground state.", "In our tests on oxides, the gap in r²SCAN with a U missed measured ones by 0.5 eV on average, and was about as often too wide as too narrow.", "r²SCAN+U can choose the wrong magnetic order, or give one to a crystal that really has none."], "caution": "Some of these results are doubtful; see the notes after them.", "structure": {"cell": {"a": 5.333, "b": 8.173, "c": 9.071, "alpha": 85.84, "beta": 89.51, "gamma": 79.43}, "sites": [["Ba", "1a", 0, 0, 0], ["Ba", "1a", 0.4953, 0.2312, 0.4247], ["Mg", "1a", 0.0244, 0.6669, 0.2605], ["Fe", "1a", 0.0508, 0.9041, 0.5643], ["Fe", "1a", 0.4537, 0.3061, 0.885], ["B", "1a", 0.678, 0.607, 0.9504], ["B", "1a", 0.8013, 0.5993, 0.4994], ["P", "1a", 0.4903, 0.8086, 0.3026], ["P", "1a", 0.5293, 0.91, 0.7872], ["P", "1a", 0.9716, 0.3701, 0.1419], ["P", "1a", 0.9843, 0.2947, 0.6583], ["O", "1a", 0.077, 0.4231, 0.2851], ["O", "1a", 0.1828, 0.2753, 0.0523], ["O", "1a", 0.248, 0.3341, 0.6802], ["O", "1a", 0.2708, 0.867, 0.7546], ["O", "1a", 0.3143, 0.7595, 0.1884], ["O", "1a", 0.344, 0.9386, 0.3971], ["O", "1a", 0.4923, 0.0474, 0.8972], ["O", "1a", 0.5007, 0.5266, 0.919], ["O", "1a", 0.5835, 0.6393, 0.4057], ["O", "1a", 0.6788, 0.9507, 0.6515], ["O", "1a", 0.7113, 0.7613, 0.881], ["O", "1a", 0.7296, 0.858, 0.2326], ["O", "1a", 0.7573, 0.2733, 0.167], ["O", "1a", 0.7932, 0.4555, 0.5865], ["O", "1a", 0.8497, 0.2458, 0.7966], ["O", "1a", 0.8724, 0.5549, 0.0618], ["O", "1a", 0.9901, 0.6866, 0.4847], ["O", "1a", 0.9978, 0.1664, 0.5401]], "relaxed_in": "r²SCAN+U (U = 2.5 eV on Fe)", "starting_structure": "a calculated one from the Materials Project"}, "values": {"electron_mass_mₑ": 16, "electron_masses_by_direction_mₑ": {"at 4° from a": 7.5, "at 3° from c": 22, "at 2° from the normal to the ac plane": "over 50"}, "electron_density_of_states_mass_mₑ": 4.2, "effective_density_of_conduction_states_at_300_K_per_cm3": 2.2e+20, "conduction_bottom_at": "Γ", "distance_to_the_next_conduction_band_of_its_spin_eV": 0.11, "distance_to_the_conduction_bottom_of_the_other_spin_eV": 0.3, "hole_mass_mₑ": "over 50", "hole_masses_by_direction_mₑ": {"at 3° from a": 32, "at 3° from c": "over 50", "normal to the ac plane": "over 50"}, "hole_density_of_states_mass_mₑ": 13, "effective_density_of_valence_states_at_300_K_per_cm3": 1.2e+21, "valence_top_at": "zone-boundary point k = (0, 0.5, 0)", "distance_to_the_next_valence_band_of_its_spin_eV": 1.84, "distance_to_the_valence_top_of_the_other_spin_eV": 0.49}, "ground_state": {"method": "r²SCAN+U", "program": "dft", "energy_above_hull_meV_per_atom": 85, "magnetic_order": "ferrimagnetic"}, "notes_on_the_results": {"notes": ["Electrons, whose edge lies at Γ: 7.46 mₑ at 4° from a, 22.2 at 3° from c and 78 at 2° from the normal to the ac plane, with a harmonic mean of 15.6. Their density-of-states mass, that of one band with both spins which would hold as many carriers as all their valleys do, is 4.22 mₑ. At the edge's own wavevector, the next band of its spin lies 0.17 eV higher. Among the states within 0.1 eV of the edge, that vertical distance falls to about 0.11 eV. The other spin's edge lies about 0.30 eV higher.", "Holes, whose edge lies at the zone-boundary point k = (0, 0.5, 0): 32.3 mₑ at 3° from a, 280 at 3° from c and 32000 normal to the ac plane, with a harmonic mean of 87. Their density-of-states mass, that of one band with both spins which would hold as many carriers as all their valleys do, is 13.5 mₑ. At the edge's own wavevector, the next band of its spin lies 2.16 eV lower. Among the states within 0.1 eV of the edge, that vertical distance falls to about 1.84 eV. The other spin's edge lies about 0.49 eV lower.", "The remaining notes are on the crystal's structure and ground state.", "Another structure of this formula, one from the Materials Project in space group P1 too but with its atoms arranged differently, lies 75 meV per atom below the crystal."], "on_the_method": {"known_error": "We have no test on magnets or on bands as narrow as its electrons' and holes', whose masses depend strongly on the functional and the U, and whose real carriers often hop as small polarons."}}, "run_times": {"this_property": ["r²SCAN+U single point with band energies, 4 runs (29 atoms, 96 k-points, spin-polarised): from 83 s (bands at 74 k-points) to 3.2 min (bands at 320 k-points) on 16 vCPUs, summing to 9.1 min.", "BoltzTraP2, band interpolation and Boltzmann transport (29 atoms, 6 bands, 118 irreducible k-points): 4 s on 4 vCPUs (AMD EPYC).", "Together these used 2.4 vCPU-hours."]}}